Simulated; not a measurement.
{"formula": "ZnSe", "space_group": "F-43m", "property": "the optical frequencies, with the atoms that move in each", "method": {"name": "lattice dynamics at Γ, starting from the crystal as relaxed in BEEF-vdW", "program": "VASP 6.6.1", "run_in": "BEEF-vdW", "as_run": ["VASP calculated the vibrations at Γ from displacements in BEEF-vdW, for the relaxed crystal."], "in_general": "The harmonic frequencies at the zone centre of the primitive cell are calculated in the ground state's own method and magnetic order, for a metal or an insulator. They leave out the longitudinal shift, anharmonicity and the rest of the zone, so they can't show that a crystal is stable. Against 15 or more crystals' measurements, r²SCAN's and HSE06's highest frequency was typically 2 or 3% off, more if soft. Our DFT code gives the force constants, or VASP the forces on displaced atoms, from which our own scripts take them. The scripts impose the crystal's symmetry and the acoustic sum rule, and find the modes."}, "notes": ["VASP calculated the vibrations at Γ from displacements in BEEF-vdW, for the relaxed crystal."], "values": {"lowest_optical_vibration_at_Γ_in_cm⁻¹": 188, "highest_vibration_at_Γ_without_the_longitudinal_shift_in_cm⁻¹": 188}, "structure": {"cell": {"a": 5.776}, "sites": [["Zn", "4a", 0, 0, 0], ["Se", "4c", 0.25, 0.25, 0.25]], "relaxed_in": "BEEF-vdW", "starting_structure": "a measured one from the Crystallography Open Database"}, "notes_on_the_results": {"notes": ["Optical vibrations at Γ in cm⁻¹: 188 (×3). Its kinetic energy is 55% Zn and 45% Se. In a polar crystal these are the transverse frequencies.", "Each element's frequency in cm⁻¹, if one of its atoms moved in every primitive cell, all in step, with the other atoms held, as a root mean square over sites and directions: Zn 139 and Se 127. The root mean square of all the frequencies at Γ, with the three acoustic ones as zero, is 133 cm⁻¹."]}, "run_times": {"this_calculation": ["VASP, BEEF-vdW forces in one displaced cell for Γ phonons, 2 runs (2 atoms, 432 k-points): 30 to 32 s each on 16 vCPUs (AMD EPYC)."]}}